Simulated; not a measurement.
{"formula": "NbNiAu", "space_group": "C2/m", "property": "relaxed structure and formation energy", "method": {"name": "r²SCAN", "program": "our DFT code", "known_error": "On alloys and other crystals with few anions or none in our tests, it missed measured formation enthalpies by 0.05 eV per atom and volumes by 1.5% on average. Its competing phases and elements may have used any of our builds. Put on one zero, their energies agreed within 0.13 meV per atom in nine of ten, but about one magnetic run in fifty ended in another state."}, "notes": ["A learned potential took the relaxation's first steps, and DFT finished it. No distortion of lower symmetry was looked for, except any that an order of spins or orbitals brings, so the crystal may be unstable against one.", "The values with spin–orbit coupling rest on a further run, with no atom moved. All the others leave it out. In our tests on six compounds, our DFT code and VASP differed by 0.01 eV per atom on average in the coupling's effect on the formation energy.", "The hull is built from a list of measured and predicted phases of these elements, in the same method. Most of those were relaxed by a learned potential and then loosely by DFT, which in a few left the potential's cell as it was.", "In our tests the cohesive energies of 22 transition metals missed by 0.4 eV per atom on average, and a compound carries its elements' errors in proportion.", "The states at the Fermi level are averaged over about 0.1 eV.", "The formation energy is relative to bcc Nb, ferromagnetic fcc Ni and fcc Au.", "Our list of phases has no other structure of this formula, so none was compared."], "structure": {"cell": {"a": 9.139, "b": 2.857, "c": 7.629, "beta": 114.87}, "sites": [["Nb", "4i", 0.0049, 0, 0.2799], ["Ni", "4i", 0.3292, 0, 0.4229], ["Au", "4i", 0.3316, 0, 0.905]], "relaxed_in": "r²SCAN", "before_relaxation": {"source": "a calculated one from the Alexandria database", "space_group": "C2/m", "cell": {"a": 9.193, "b": 2.968, "c": 7.522, "beta": 114.46}, "sites": [["Nb", "4i", 0.0043, 0, 0.2797], ["Ni", "4i", 0.33, 0, 0.4245], ["Au", "4i", 0.3316, 0, 0.9048]]}}, "values": {"formation_energy_eV_per_atom": -0.177, "energy_above_hull_meV_per_atom": 45, "cohesive_energy_eV_per_atom": 5.01, "band_gap_eV": 0.0, "states_at_fermi_level_per_eV_per_atom": 0.56, "unenhanced_sommerfeld_coefficient_mJ_per_K2_per_mol_of_atoms": 1.32, "density_g_per_cm3": 12.81, "volume_Å3_per_atom": 15.06, "magnetic_order": "none", "formation_energy_with_spin_orbit_eV_per_atom": -0.199, "band_gap_with_spin_orbit_eV": 0.0, "states_at_fermi_level_with_spin_orbit_per_eV_per_atom": 0.57, "dimensions_of_bonding": 3, "is_polar": false, "nearest_neighbours_Å": {"Nb–Ni": 2.57, "Ni–Au": 2.71}, "neighbours": {"Nb": "5 Ni (2 at 2.57, 1 at 2.69 and 2 at 2.70 Å), 5 Au (1 at 2.79, 2 at 2.83 and 2 at 2.99 Å) and 2 Nb at 2.86 Å", "Ni": "5 Nb (2 at 2.57, 1 at 2.69 and 2 at 2.70 Å), 5 Ni (2 at 2.64, 1 at 2.84 and 2 at 2.86 Å) and 2 Au at 2.71 Å [cuboctahedron]", "Au": "2 Ni at 2.71 Å, 5 Nb (1 at 2.79, 2 at 2.83 and 2 at 2.99 Å) and 5 Au (1 at 2.80 and 4 at 2.86 Å) [cuboctahedron]"}, "lowest_mixture_of_other_formulas": [{"formula": "NbNi3", "space_group": "Pmmn", "share_of_atoms": 0.444, "formation_energy_eV_per_atom": -0.281, "structure_is_from": "the Materials Project"}, {"formula": "NbAu2", "space_group": "P6/mmm", "share_of_atoms": 0.417, "formation_energy_eV_per_atom": -0.168, "structure_is_from": "the Materials Project"}, {"formula": "Nb3Au2", "space_group": "I4/mmm", "share_of_atoms": 0.139, "formation_energy_eV_per_atom": -0.193, "structure_is_from": "the Materials Project"}], "energy_above_that_mixture_meV_per_atom": 45}, "notes_on_the_results": {"notes": ["No lower state came from starting with parallel or opposed spins."]}, "run_times": {"relaxation_and_ground_state": ["The learned potential PET-OMat, first guess at the structure, which DFT may not use (6 atoms): 8 s on 4 vCPUs (Intel Xeon).", "Our DFT code, r²SCAN single point, 8 runs (6 atoms): from 12 s (384 k-points, light settings) to 41 s (400 k-points, spin-polarised, light settings) on 4 vCPUs (Intel Xeon), summing to 3.5 min.", "Our DFT code, r²SCAN single point, 4 runs (12 atoms, spin-polarised, light settings): from 7 s (200 k-points) to 33 s (192 k-points) on 16 vCPUs, summing to 1.7 min.", "Our DFT code, r²SCAN relaxation, 2 runs (6 atoms): 7 s (432 k-points, 7 steps) and 11 s (972 k-points, 5 steps) on 16 vCPUs (AMD EPYC).", "Our DFT code, r²SCAN single point with band energies (6 atoms, 525 k-points, bands at 614 k-points): 18 s on 16 vCPUs (Intel Xeon).", "Our DFT code, r²SCAN single point with density of states (6 atoms, 240 k-points, 1,920-point k-mesh for the density of states): 12 s on 16 vCPUs (Intel Xeon).", "Our DFT code, r²SCAN+SOC single point with density of states (6 atoms, 240 k-points, 1,920-point k-mesh for the density of states): 21 s on 16 vCPUs (AMD EPYC).", "Together these used 60 vCPU-minutes."]}}